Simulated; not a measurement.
{"series": "A free film of HfO2 with faces that come from the fluorite cube's {111}, 5 layers of cations thick, at -3% biaxial strain, bare", "what_changes": "the phase and its face", "about": "These values are gathered from the members' own records, and the series may have further members that aren't given here. A pair of members is compared in the methods that have both. The methods disagree on it if two put it in opposite orders, each by more than any stated margin, and it's otherwise too close to tell if one is within that margin. Signs are counted likewise. A percentage is null where the mean size is within the margin. Agreement between methods doesn't show that they're right.", "quantities": [{"quantity": "the mean surface energy of its two faces, in J/m²", "methods_and_checks": ["Single points, in VASP unless another code is named, on r²SCAN+rVV10 structures that the learned potential PET-MAD searched, at 0 K with static nuclei. One-shot HSE06 is HSE06's energy and levels on r²SCAN+rVV10's orbitals, without self-consistency. r²SCAN+rVV10's bare surface energies, as means over Wulff shapes, against 17 measured on oxides, nearly all by calorimetry on powders: 28% off on average (our mark is 25%), and 7 are too large in size; the changes between them are 79% off (mark 50%), and 37 of 49 go the right way. This missed our marks. The measurements disagree too: monoclinic ZrO2 has 3.45 J/m² by its heat of solution (Radha et al., 2009), and 1.93 by that of adsorbing water (Drazin and Castro, 2015). r²SCAN+rVV10's shifts of the outer atoms, against 18 from diffraction on TiO2, Al2O3, MgO and ZnO: 64% off on average (our mark is 40%), and 12 are too large in size; 16 of 18 have the right sign. This missed our marks. A search with twice the effort, from another seed, found a lower form, by over 0.02 J/m², in 0 of 40 bare films that keep their phase. The largest gain was 0.00 J/m², or 0% of their mean surface energy. The records give the forms so found, but a film with no such start may have missed as much."], "members": [{"member": "antipolar orthorhombic (Pbca), (211)", "r²SCAN+rVV10": 1.464, "r²SCAN": 1.183, "PBEsol": 1.114, "LDA": 1.386, "one-shot HSE06": 1.042}, {"member": "cubic (Fm-3m), (111)", "note": "It keeps its phase only while its symmetry is held.", "r²SCAN+rVV10": 1.035, "r²SCAN": 0.77, "PBEsol": 0.743, "LDA": 1.009, "one-shot HSE06": 0.659}, {"member": "cubic P-43m (the rhombohedral R3m phase before any strain), (111)", "note": "It keeps its phase only while its symmetry is held.", "r²SCAN+rVV10": 1.204, "r²SCAN": 0.95, "PBEsol": 0.907, "LDA": 1.16, "one-shot HSE06": 0.836}, {"member": "monoclinic (P2₁/c), (-111)", "r²SCAN+rVV10": 1.397, "r²SCAN": 1.12, "PBEsol": 1.059, "LDA": 1.319, "one-shot HSE06": 0.968}, {"member": "monoclinic (P2₁/c), (111)", "r²SCAN+rVV10": 1.641, "r²SCAN": 1.371, "PBEsol": 1.308, "LDA": 1.577, "one-shot HSE06": 1.214}, {"member": "non-polar orthorhombic (Pbcn), (111)", "note": "A film that we count as having left this phase is 0.24 J/m² lower in r²SCAN+rVV10. Any faces with which it leaves its phase are passed over, so its faces needn't be those that it has at other thicknesses. It may be partway to the polar orthorhombic (Pca2₁) phase, whose crystal, turned and evenly strained, fits its middle better than its own does: the atoms are a root-mean-square 0.20 Å off, against 0.31.", "r²SCAN+rVV10": 1.612, "r²SCAN": 1.415, "PBEsol": 1.248, "LDA": 1.445, "one-shot HSE06": 1.359, "PBEsol in Quantum ESPRESSO": 1.341}, {"member": "polar orthorhombic (Pca2₁), (111)", "note": "It has left its phase, as it was cut, and its middle fits the tetragonal (P4₂/nmc) crystal."}, {"member": "polar orthorhombic (Pmn2₁), (011)", "note": "It has left its phase, as it was cut."}, {"member": "polar orthorhombic (Pmn2₁), (110)", "r²SCAN+rVV10": 1.458, "r²SCAN": 1.212, "PBEsol": 1.139, "LDA": 1.372, "one-shot HSE06": 1.095}, {"member": "tetragonal (P4₂/nmc), (101)", "r²SCAN+rVV10": 1.462, "r²SCAN": 1.322, "PBEsol": 1.179, "LDA": 1.196, "one-shot HSE06": 1.222}], "agreement": {"margin": 0.02, "all methods": {"on_each_member's_sign": {"agree": 8, "disagree": 0}, "on_each_pair's_order": {"agree": 22, "disagree": 4, "too_close_to_tell": 2}}, "r²SCAN against r²SCAN+rVV10": {"on_each_member's_sign": {"agree": 8, "disagree": 0}, "on_each_pair's_order": {"agree": 24, "disagree": 1, "too_close_to_tell": 3}, "mean_difference": -0.241, "mean_absolute_difference_as_percent_of_the_mean_size": 17.1, "mean_absolute_difference_in_changes_between_members_as_percent_of_their_mean_size": 22.7}, "PBEsol against r²SCAN+rVV10": {"on_each_member's_sign": {"agree": 8, "disagree": 0}, "on_each_pair's_order": {"agree": 25, "disagree": 0, "too_close_to_tell": 3}, "mean_difference": -0.322, "mean_absolute_difference_as_percent_of_the_mean_size": 22.9, "mean_absolute_difference_in_changes_between_members_as_percent_of_their_mean_size": 15.3}, "LDA against r²SCAN+rVV10": {"on_each_member's_sign": {"agree": 8, "disagree": 0}, "on_each_pair's_order": {"agree": 24, "disagree": 1, "too_close_to_tell": 3}, "mean_difference": -0.101, "mean_absolute_difference_as_percent_of_the_mean_size": 7.2, "mean_absolute_difference_in_changes_between_members_as_percent_of_their_mean_size": 36.4}, "one-shot HSE06 against r²SCAN+rVV10": {"on_each_member's_sign": {"agree": 8, "disagree": 0}, "on_each_pair's_order": {"agree": 23, "disagree": 1, "too_close_to_tell": 4}, "mean_difference": -0.36, "mean_absolute_difference_as_percent_of_the_mean_size": 25.5, "mean_absolute_difference_in_changes_between_members_as_percent_of_their_mean_size": 36.7}}}, {"quantity": "the film's energy over the compound's usual crystal, in meV per cation", "methods_and_checks": ["Single points, in VASP unless another code is named, on r²SCAN+rVV10 structures that the learned potential PET-MAD searched, at 0 K with static nuclei. One-shot HSE06 is HSE06's energy and levels on r²SCAN+rVV10's orbitals, without self-consistency. r²SCAN+rVV10's bare surface energies, as means over Wulff shapes, against 17 measured on oxides, nearly all by calorimetry on powders: 28% off on average (our mark is 25%), and 7 are too large in size; the changes between them are 79% off (mark 50%), and 37 of 49 go the right way. This missed our marks. The measurements disagree too: monoclinic ZrO2 has 3.45 J/m² by its heat of solution (Radha et al., 2009), and 1.93 by that of adsorbing water (Drazin and Castro, 2015). r²SCAN+rVV10's shifts of the outer atoms, against 18 from diffraction on TiO2, Al2O3, MgO and ZnO: 64% off on average (our mark is 40%), and 12 are too large in size; 16 of 18 have the right sign. This missed our marks. A search with twice the effort, from another seed, found a lower form, by over 0.02 J/m², in 0 of 40 bare films that keep their phase. The largest gain was 0.00 J/m², or 0% of their mean surface energy. The records give the forms so found, but a film with no such start may have missed as much."], "members": [{"member": "antipolar orthorhombic (Pbca), (211)", "r²SCAN+rVV10": 498.7, "r²SCAN": 458.0, "PBEsol": 421.3, "LDA": 438.9, "one-shot HSE06": 425.5}, {"member": "cubic (Fm-3m), (111)", "note": "It keeps its phase only while its symmetry is held.", "r²SCAN+rVV10": 535.5, "r²SCAN": 504.9, "PBEsol": 456.0, "LDA": 459.7, "one-shot HSE06": 474.7}, {"member": "cubic P-43m (the rhombohedral R3m phase before any strain), (111)", "note": "It keeps its phase only while its symmetry is held.", "r²SCAN+rVV10": 514.1, "r²SCAN": 476.9, "PBEsol": 437.1, "LDA": 456.5, "one-shot HSE06": 450.0}, {"member": "monoclinic (P2₁/c), (-111)", "r²SCAN+rVV10": 452.2, "r²SCAN": 397.9, "PBEsol": 363.0, "LDA": 384.5, "one-shot HSE06": 353.2}, {"member": "monoclinic (P2₁/c), (111)", "r²SCAN+rVV10": 540.2, "r²SCAN": 478.4, "PBEsol": 448.0, "LDA": 491.0, "one-shot HSE06": 430.8}, {"member": "non-polar orthorhombic (Pbcn), (111)", "note": "A film that we count as having left this phase is 0.24 J/m² lower in r²SCAN+rVV10. Any faces with which it leaves its phase are passed over, so its faces needn't be those that it has at other thicknesses. It may be partway to the polar orthorhombic (Pca2₁) phase, whose crystal, turned and evenly strained, fits its middle better than its own does: the atoms are a root-mean-square 0.20 Å off, against 0.31.", "r²SCAN+rVV10": 639.9, "r²SCAN": 571.8, "PBEsol": 547.9, "LDA": 621.7, "one-shot HSE06": 528.9}, {"member": "polar orthorhombic (Pca2₁), (111)", "note": "It has left its phase, as it was cut, and its middle fits the tetragonal (P4₂/nmc) crystal.", "r²SCAN+rVV10": 518.5, "r²SCAN": 479.9, "PBEsol": 441.2, "LDA": 462.7, "one-shot HSE06": 452.5}, {"member": "polar orthorhombic (Pmn2₁), (011)", "note": "It has left its phase, as it was cut.", "r²SCAN+rVV10": 472.8, "r²SCAN": 420.4, "PBEsol": 387.0, "LDA": 412.6, "one-shot HSE06": 377.8}, {"member": "polar orthorhombic (Pmn2₁), (110)", "r²SCAN+rVV10": 572.1, "r²SCAN": 525.3, "PBEsol": 487.5, "LDA": 517.3, "one-shot HSE06": 495.9}, {"member": "tetragonal (P4₂/nmc), (101)", "r²SCAN+rVV10": 513.9, "r²SCAN": 475.7, "PBEsol": 436.8, "LDA": 457.0, "one-shot HSE06": 448.3}], "agreement": {"margin": 3.0, "all methods": {"on_each_member's_sign": {"agree": 10, "disagree": 0}, "on_each_pair's_order": {"agree": 37, "disagree": 4, "too_close_to_tell": 4}}, "r²SCAN against r²SCAN+rVV10": {"on_each_member's_sign": {"agree": 10, "disagree": 0}, "on_each_pair's_order": {"agree": 39, "disagree": 1, "too_close_to_tell": 5}, "mean_difference": -46.9, "mean_absolute_difference_as_percent_of_the_mean_size": 8.9, "mean_absolute_difference_in_changes_between_members_as_percent_of_their_mean_size": 24.0}, "PBEsol against r²SCAN+rVV10": {"on_each_member's_sign": {"agree": 10, "disagree": 0}, "on_each_pair's_order": {"agree": 43, "disagree": 1, "too_close_to_tell": 1}, "mean_difference": -83.2, "mean_absolute_difference_as_percent_of_the_mean_size": 15.8, "mean_absolute_difference_in_changes_between_members_as_percent_of_their_mean_size": 12.4}, "LDA against r²SCAN+rVV10": {"on_each_member's_sign": {"agree": 10, "disagree": 0}, "on_each_pair's_order": {"agree": 42, "disagree": 0, "too_close_to_tell": 3}, "mean_difference": -55.6, "mean_absolute_difference_as_percent_of_the_mean_size": 10.6, "mean_absolute_difference_in_changes_between_members_as_percent_of_their_mean_size": 25.8}, "one-shot HSE06 against r²SCAN+rVV10": {"on_each_member's_sign": {"agree": 10, "disagree": 0}, "on_each_pair's_order": {"agree": 39, "disagree": 4, "too_close_to_tell": 2}, "mean_difference": -82.0, "mean_absolute_difference_as_percent_of_the_mean_size": 15.6, "mean_absolute_difference_in_changes_between_members_as_percent_of_their_mean_size": 38.6}}}, {"quantity": "the film's gap, in eV", "methods_and_checks": ["Single points, in VASP unless another code is named, on r²SCAN+rVV10 structures that the learned potential PET-MAD searched, at 0 K with static nuclei. One-shot HSE06 is HSE06's energy and levels on r²SCAN+rVV10's orbitals, without self-consistency. The crystals' ionisation energies in HSE06, one-shot or self-consistent, against 9 from photoemission on oxides and GaN: 7% off on average (our mark is 10%), and 3 are too large in size; the changes between them are 71% off (mark 50%), and 24 of 27 go the right way. This missed our marks. A search with twice the effort, from another seed, found a lower form, by over 0.02 J/m², in 0 of 40 bare films that keep their phase. The largest gain was 0.00 J/m², or 0% of their mean surface energy. The records give the forms so found, but a film with no such start may have missed as much. One-shot gaps are wider than self-consistent ones by 10% in TiO2, 32% in CeO2, and within 5% of them in our other compounds that had both."], "members": [{"member": "antipolar orthorhombic (Pbca), (211)", "r²SCAN+rVV10": 4.33, "one-shot HSE06": 5.55}, {"member": "cubic (Fm-3m), (111)", "note": "It keeps its phase only while its symmetry is held.", "r²SCAN+rVV10": 4.59, "one-shot HSE06": 5.77}, {"member": "cubic P-43m (the rhombohedral R3m phase before any strain), (111)", "note": "It keeps its phase only while its symmetry is held.", "r²SCAN+rVV10": 4.56, "one-shot HSE06": 5.81}, {"member": "monoclinic (P2₁/c), (-111)", "r²SCAN+rVV10": 4.41, "one-shot HSE06": 5.63}, {"member": "monoclinic (P2₁/c), (111)", "r²SCAN+rVV10": 4.93, "one-shot HSE06": 6.15}, {"member": "non-polar orthorhombic (Pbcn), (111)", "note": "A film that we count as having left this phase is 0.24 J/m² lower in r²SCAN+rVV10. Any faces with which it leaves its phase are passed over, so its faces needn't be those that it has at other thicknesses. It may be partway to the polar orthorhombic (Pca2₁) phase, whose crystal, turned and evenly strained, fits its middle better than its own does: the atoms are a root-mean-square 0.20 Å off, against 0.31.", "r²SCAN+rVV10": 4.16, "one-shot HSE06": 5.35}, {"member": "polar orthorhombic (Pca2₁), (111)", "note": "It has left its phase, as it was cut, and its middle fits the tetragonal (P4₂/nmc) crystal.", "r²SCAN+rVV10": 4.85, "one-shot HSE06": 6.06}, {"member": "polar orthorhombic (Pmn2₁), (011)", "note": "It has left its phase, as it was cut.", "r²SCAN+rVV10": 4.49, "one-shot HSE06": 5.74}, {"member": "polar orthorhombic (Pmn2₁), (110)", "r²SCAN+rVV10": 4.45, "one-shot HSE06": 5.68}, {"member": "tetragonal (P4₂/nmc), (101)", "r²SCAN+rVV10": 4.87, "one-shot HSE06": 6.08}], "agreement": {"margin": 0.05, "one-shot HSE06 against r²SCAN+rVV10": {"on_each_member's_sign": {"agree": 10, "disagree": 0}, "on_each_pair's_order": {"agree": 40, "disagree": 0, "too_close_to_tell": 5}, "mean_difference": 1.22, "mean_absolute_difference_as_percent_of_the_mean_size": 26.7, "mean_absolute_difference_in_changes_between_members_as_percent_of_their_mean_size": 8.8}}}, {"quantity": "the crystal's ionisation energy through the film's faces, as their mean, in eV", "methods_and_checks": ["Single points, in VASP unless another code is named, on r²SCAN+rVV10 structures that the learned potential PET-MAD searched, at 0 K with static nuclei. One-shot HSE06 is HSE06's energy and levels on r²SCAN+rVV10's orbitals, without self-consistency. The crystals' ionisation energies in HSE06, one-shot or self-consistent, against 9 from photoemission on oxides and GaN: 7% off on average (our mark is 10%), and 3 are too large in size; the changes between them are 71% off (mark 50%), and 24 of 27 go the right way. This missed our marks. A search with twice the effort, from another seed, found a lower form, by over 0.02 J/m², in 0 of 40 bare films that keep their phase. The largest gain was 0.00 J/m², or 0% of their mean surface energy. The records give the forms so found, but a film with no such start may have missed as much. One-shot gaps are wider than self-consistent ones by 10% in TiO2, 32% in CeO2, and within 5% of them in our other compounds that had both."], "members": [{"member": "antipolar orthorhombic (Pbca), (211)", "r²SCAN+rVV10": 7.86, "one-shot HSE06": 8.62}, {"member": "cubic (Fm-3m), (111)", "note": "It keeps its phase only while its symmetry is held.", "r²SCAN+rVV10": 7.47, "one-shot HSE06": 8.17}, {"member": "cubic P-43m (the rhombohedral R3m phase before any strain), (111)", "note": "It keeps its phase only while its symmetry is held.", "r²SCAN+rVV10": 7.64, "one-shot HSE06": 8.36}, {"member": "monoclinic (P2₁/c), (-111)", "r²SCAN+rVV10": 7.65, "one-shot HSE06": 8.4}, {"member": "monoclinic (P2₁/c), (111)", "r²SCAN+rVV10": 7.63, "one-shot HSE06": 8.37}, {"member": "non-polar orthorhombic (Pbcn), (111)", "note": "A film that we count as having left this phase is 0.24 J/m² lower in r²SCAN+rVV10. Any faces with which it leaves its phase are passed over, so its faces needn't be those that it has at other thicknesses. It may be partway to the polar orthorhombic (Pca2₁) phase, whose crystal, turned and evenly strained, fits its middle better than its own does: the atoms are a root-mean-square 0.20 Å off, against 0.31.", "r²SCAN+rVV10": 7.66, "one-shot HSE06": 8.4}, {"member": "polar orthorhombic (Pca2₁), (111)", "note": "It has left its phase, as it was cut, and its middle fits the tetragonal (P4₂/nmc) crystal."}, {"member": "polar orthorhombic (Pmn2₁), (011)", "note": "It has left its phase, as it was cut."}, {"member": "polar orthorhombic (Pmn2₁), (110)", "r²SCAN+rVV10": 7.52, "one-shot HSE06": 8.25}, {"member": "tetragonal (P4₂/nmc), (101)", "r²SCAN+rVV10": 7.93, "one-shot HSE06": 8.65}], "agreement": {"margin": 0.05, "one-shot HSE06 against r²SCAN+rVV10": {"on_each_member's_sign": {"agree": 8, "disagree": 0}, "on_each_pair's_order": {"agree": 20, "disagree": 0, "too_close_to_tell": 8}, "mean_difference": 0.732, "mean_absolute_difference_as_percent_of_the_mean_size": 9.6, "mean_absolute_difference_in_changes_between_members_as_percent_of_their_mean_size": 12.7}}}, {"quantity": "the mean surface stress, in N/m", "methods_and_checks": ["Single points, in VASP unless another code is named, on r²SCAN+rVV10 structures that the learned potential PET-MAD searched, at 0 K with static nuclei. One-shot HSE06 is HSE06's energy and levels on r²SCAN+rVV10's orbitals, without self-consistency. It hasn't been checked against measurements. A search with twice the effort, from another seed, found a lower form, by over 0.02 J/m², in 0 of 40 bare films that keep their phase. The largest gain was 0.00 J/m², or 0% of their mean surface energy. The records give the forms so found, but a film with no such start may have missed as much."], "members": [{"member": "antipolar orthorhombic (Pbca), (211)", "r²SCAN+rVV10": 4.98}, {"member": "cubic (Fm-3m), (111)", "note": "It keeps its phase only while its symmetry is held.", "r²SCAN+rVV10": 6.39}, {"member": "cubic P-43m (the rhombohedral R3m phase before any strain), (111)", "note": "It keeps its phase only while its symmetry is held.", "r²SCAN+rVV10": 6.23}, {"member": "monoclinic (P2₁/c), (-111)", "r²SCAN+rVV10": 4.64}, {"member": "monoclinic (P2₁/c), (111)", "r²SCAN+rVV10": 4.33}, {"member": "non-polar orthorhombic (Pbcn), (111)", "note": "A film that we count as having left this phase is 0.24 J/m² lower in r²SCAN+rVV10. Any faces with which it leaves its phase are passed over, so its faces needn't be those that it has at other thicknesses. It may be partway to the polar orthorhombic (Pca2₁) phase, whose crystal, turned and evenly strained, fits its middle better than its own does: the atoms are a root-mean-square 0.20 Å off, against 0.31.", "r²SCAN+rVV10": 8.42}, {"member": "polar orthorhombic (Pca2₁), (111)", "note": "It has left its phase, as it was cut, and its middle fits the tetragonal (P4₂/nmc) crystal."}, {"member": "polar orthorhombic (Pmn2₁), (011)", "note": "It has left its phase, as it was cut."}, {"member": "polar orthorhombic (Pmn2₁), (110)", "r²SCAN+rVV10": 4.55}, {"member": "tetragonal (P4₂/nmc), (101)", "r²SCAN+rVV10": -2.52}]}, {"quantity": "the vacuum's level beside the polarisation's negative face, over that beside its positive one, in eV", "methods_and_checks": ["Single points, in VASP unless another code is named, on r²SCAN+rVV10 structures that the learned potential PET-MAD searched, at 0 K with static nuclei. One-shot HSE06 is HSE06's energy and levels on r²SCAN+rVV10's orbitals, without self-consistency. It hasn't been checked against measurements. A search with twice the effort, from another seed, found a lower form, by over 0.02 J/m², in 0 of 40 bare films that keep their phase. The largest gain was 0.00 J/m², or 0% of their mean surface energy. The records give the forms so found, but a film with no such start may have missed as much."], "members": [{"member": "cubic P-43m (the rhombohedral R3m phase before any strain), (111)", "note": "It keeps its phase only while its symmetry is held.", "r²SCAN+rVV10": 0.58, "r²SCAN": 0.58, "PBEsol": 0.53, "LDA": 0.53}, {"member": "polar orthorhombic (Pca2₁), (111)", "note": "It has left its phase, as it was cut, and its middle fits the tetragonal (P4₂/nmc) crystal.", "r²SCAN+rVV10": 0.0, "r²SCAN": 0.0, "PBEsol": 0.0, "LDA": 0.0}, {"member": "polar orthorhombic (Pmn2₁), (011)", "note": "It has left its phase, as it was cut.", "r²SCAN+rVV10": 0.0, "r²SCAN": 0.0, "PBEsol": 0.0, "LDA": 0.0}], "agreement": {"margin": 0.05, "all methods": {"on_each_member's_sign": {"agree": 1, "disagree": 0, "too_close_to_tell": 2}, "on_each_pair's_order": {"agree": 2, "disagree": 0, "too_close_to_tell": 1}}, "r²SCAN against r²SCAN+rVV10": {"on_each_member's_sign": {"agree": 1, "disagree": 0, "too_close_to_tell": 2}, "on_each_pair's_order": {"agree": 2, "disagree": 0, "too_close_to_tell": 1}, "mean_difference": 0.0, "mean_absolute_difference_as_percent_of_the_mean_size": 0.0, "mean_absolute_difference_in_changes_between_members_as_percent_of_their_mean_size": 0.0}, "PBEsol against r²SCAN+rVV10": {"on_each_member's_sign": {"agree": 1, "disagree": 0, "too_close_to_tell": 2}, "on_each_pair's_order": {"agree": 2, "disagree": 0, "too_close_to_tell": 1}, "mean_difference": -0.0167, "mean_absolute_difference_as_percent_of_the_mean_size": 8.6, "mean_absolute_difference_in_changes_between_members_as_percent_of_their_mean_size": 8.6}, "LDA against r²SCAN+rVV10": {"on_each_member's_sign": {"agree": 1, "disagree": 0, "too_close_to_tell": 2}, "on_each_pair's_order": {"agree": 2, "disagree": 0, "too_close_to_tell": 1}, "mean_difference": -0.0167, "mean_absolute_difference_as_percent_of_the_mean_size": 8.6, "mean_absolute_difference_in_changes_between_members_as_percent_of_their_mean_size": 8.6}}}]}